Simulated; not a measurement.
{"formula": "Rb2NaTlCl4", "space_group": "P2/m", "property": "band gap", "method": {"name": "HSE06, without phonons or spin–orbit coupling, but for the values that name the coupling", "program": "dft", "known_error": "In our tests on ten halides of Tl or Pb, HSE06 without spin–orbit coupling missed the measured gap by 0.3 eV on average, either way."}, "notes": ["The change that spin–orbit coupling makes to the gap is from HSE06 made self-consistent with it.", "In our tests on five halides of Tl or Pb, HSE06's gap with the coupling was 0.4 to 1.0 eV narrower than the measured one.", "Coordinates of k are in the reciprocal axes of the conventional cell."], "values": {"band_gap_eV": 4.7, "gap_type": "indirect", "valence_top_at": "zone-boundary point k = (0.5, 0.5, 0)", "conduction_bottom_at": "zone-boundary point k = (0.5, 0, 0)", "least_direct_gap_eV": 4.83, "least_direct_gap_at": "zone-boundary point k = (0.5, 0, 0)", "band_gap_with_spin_orbit_eV": 4.51, "least_direct_gap_with_spin_orbit_eV": 4.65}, "structure": {"cell": {"a": 7.634, "b": 4.425, "c": 7.775, "beta": 109.11}, "sites": [["Rb", "1a", 0, 0, 0], ["Rb", "1f", 0, 0.5, 0.5], ["Na", "1e", 0.5, 0.5, 0], ["Tl", "1g", 0.5, 0, 0.5], ["Cl", "2m", 0.2777, 0, 0.775], ["Cl", "2n", 0.2702, 0.5, 0.2351]], "relaxed_in": "r²SCAN+rVV10", "starting_structure": "a calculated one from the Alexandria database"}, "ground_state": {"method": "r²SCAN+rVV10", "program": "dft", "energy_above_hull_meV_per_atom": 47, "band_gap_eV": 4.07, "band_gap_with_spin_orbit_eV": 3.89, "magnetic_order": "none"}, "run_times": {"this_property": ["HSE06 single point with band energies, 2 runs (8 atoms): 12 s (18 k-points, bands at 2 k-points) and 27 s (30 k-points, bands at 8 k-points) on 16 vCPUs (Intel Xeon).", "HSE06+SOC single point with band energies (8 atoms, 18 k-points, bands at 2 k-points): 51 s on 16 vCPUs (Intel Xeon).", "Together these used 24 vCPU-minutes."]}}